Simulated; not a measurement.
{"series": "Loss of H from MH(NMe2)3 as a radical, in the gas", "what_changes": "the central atom, M", "about": "These values are gathered from the members' own records, and the series may have further members that aren't given here. A pair of members is compared in the methods that have both. The methods disagree on it if two put it in opposite orders, each by more than any stated margin, and it's otherwise too close to tell if one is within that margin. Signs are counted likewise. A percentage is null where the mean size is within the margin. Agreement between methods doesn't show that they're right.", "quantities": [{"quantity": "the reaction's enthalpy at 298 K, in kJ/mol", "methods_and_checks": [{"for": ["TiH(NMe2)3", "ZrH(NMe2)3", "HfH(NMe2)3"], "about": "Single points, in Gaussian bases, on PBE0-D3(BJ) structures, with shared vibrational and spin–orbit terms. CCSD(T) is in a triple-zeta basis, with MP2's correction to quadruple zeta. A member may never have been made. The check that follows covers only the members that are marked as within it. On 30 measured transition metals' bond enthalpies (nearly all to F, Cl or methyl, and none of them to Zr or Hf), ωB97M-V is off by a mean of 18 kJ/mol (4.8%), and passes the marks that were set beforehand."}, {"for": ["SiH(NMe2)3", "GeH(NMe2)3", "SnH(NMe2)3"], "about": "Single points, in Gaussian bases, on PBE0-D3(BJ) structures, with shared vibrational and spin–orbit terms. CCSD(T) is in a triple-zeta basis, with MP2's correction to quadruple zeta. A member may never have been made. The check that follows covers only the members that are marked as within it. On 36 measured main-group bond enthalpies (nearly all to H, halogens or alkyls, and none of them to Ga or In), ωB97M-V is off by a mean of 10 kJ/mol (3.1%), and passes the marks that were set beforehand."}], "members": [{"member": "TiH(NMe2)3", "ωB97M-V": 278.6, "PBE0-D3(BJ)": 271.0, "r²SCAN-D4": 290.7, "ωB97M(2)": 292.8, "CCSD(T)": 299.2}, {"member": "ZrH(NMe2)3", "ωB97M-V": 329.4, "PBE0-D3(BJ)": 308.4, "r²SCAN-D4": 311.8, "ωB97M(2)": 324.1, "CCSD(T)": 324.7}, {"member": "HfH(NMe2)3", "ωB97M-V": 354.4, "PBE0-D3(BJ)": 332.0, "r²SCAN-D4": 334.7, "ωB97M(2)": 349.1, "CCSD(T)": 347.3}, {"member": "SiH(NMe2)3", "note": "It's within the check.", "ωB97M-V": 401.0, "PBE0-D3(BJ)": 374.2, "r²SCAN-D4": 371.7, "ωB97M(2)": 397.8, "CCSD(T)": 396.4}, {"member": "GeH(NMe2)3", "note": "It's within the check.", "ωB97M-V": 335.5, "PBE0-D3(BJ)": 318.6, "r²SCAN-D4": 308.3, "ωB97M(2)": 338.5, "CCSD(T)": 341.4}, {"member": "SnH(NMe2)3", "note": "It's within the check.", "ωB97M-V": 288.3, "PBE0-D3(BJ)": 263.9, "r²SCAN-D4": 247.1, "ωB97M(2)": 286.5, "CCSD(T)": 286.0}], "agreement": {"margin": 4.0, "all methods": {"on_each_member's_sign": {"agree": 6, "disagree": 0}, "on_each_pair's_order": {"agree": 13, "disagree": 1, "too_close_to_tell": 1}}, "PBE0-D3(BJ) against ωB97M-V": {"on_each_member's_sign": {"agree": 6, "disagree": 0}, "on_each_pair's_order": {"agree": 14, "disagree": 1}, "mean_difference": -19.9, "mean_absolute_difference_as_percent_of_the_mean_size": 6.0, "mean_absolute_difference_in_changes_between_members_as_percent_of_their_mean_size": 14.7}, "r²SCAN-D4 against ωB97M-V": {"on_each_member's_sign": {"agree": 6, "disagree": 0}, "on_each_pair's_order": {"agree": 13, "disagree": 1, "too_close_to_tell": 1}, "mean_difference": -20.5, "mean_absolute_difference_as_percent_of_the_mean_size": 7.4, "mean_absolute_difference_in_changes_between_members_as_percent_of_their_mean_size": 37.9}, "ωB97M(2) against ωB97M-V": {"on_each_member's_sign": {"agree": 6, "disagree": 0}, "on_each_pair's_order": {"agree": 14, "disagree": 1}, "mean_difference": 0.267, "mean_absolute_difference_as_percent_of_the_mean_size": 1.7, "mean_absolute_difference_in_changes_between_members_as_percent_of_their_mean_size": 15.2}, "CCSD(T) against ωB97M-V": {"on_each_member's_sign": {"agree": 6, "disagree": 0}, "on_each_pair's_order": {"agree": 14, "disagree": 1}, "mean_difference": 1.3, "mean_absolute_difference_as_percent_of_the_mean_size": 2.3, "mean_absolute_difference_in_changes_between_members_as_percent_of_their_mean_size": 21.1}}}, {"quantity": "the length of the bond that breaks, in Å", "methods_and_checks": ["Relaxed in PBE0-D3(BJ), in the DFT code. On 33 measured gas-phase bond lengths, PBE0-D3(BJ) is off by a mean of 0.009 Å (0.5%), and passes the marks that were set beforehand."], "members": [{"member": "TiH(NMe2)3", "PBE0-D3(BJ)": 1.736}, {"member": "ZrH(NMe2)3", "PBE0-D3(BJ)": 1.895}, {"member": "HfH(NMe2)3", "PBE0-D3(BJ)": 1.872}, {"member": "SiH(NMe2)3", "PBE0-D3(BJ)": 1.49}, {"member": "GeH(NMe2)3", "PBE0-D3(BJ)": 1.536}, {"member": "SnH(NMe2)3", "PBE0-D3(BJ)": 1.714}]}]}